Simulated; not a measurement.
{"formula": "LaIr3B2", "space_group": "P6/mmm", "property": "surface energy and work function", "of": {"face": "(1 0 -1 1)", "terminations": ["Ir, with B at 0.44 Å beneath it as cut", "B, with LaIr2 at 0.87 Å beneath it as cut"]}, "method": {"name": "r²SCAN on a slab", "program": "dft", "known_error": "In our r²SCAN tests, work functions were 0.2 eV too low on average and up to 0.7 (37 faces of 16 crystals), and five elements' mean surface energies within 21% of measurement; compounds' are untested."}, "notes": ["The surface stress is rough: in our test on one face of a metal, it went from 0.8 to 1.9 N/m with the mesh and the thickness.", "The slab's two sides differ, so its energy and stress are their means, and any pair of numbers is in the order of the terminations.", "The slab is bare and stoichiometric. A learned potential (PET-OMat) chose its cut and starting positions, from which r²SCAN relaxed it, with its middle held. A reconstruction may have been missed, and no other thickness was tried.", "The values leave out spin–orbit coupling."], "values": {"mean_surface_energy_J_per_m2": 1.54, "work_function_eV": [3.96, 3.29], "mean_tensile_surface_stress_averaged_over_directions_N_per_m": 0.7, "outer_atoms_move_out_from_slab_middle_A": [{"Ir": -0.42}, {"B": -0.28}]}, "structure": {"cell": {"a": 5.567, "c": 3.104}, "sites": [["La", "1a", 0, 0, 0], ["Ir", "3g", 0.5, 0, 0.5], ["B", "2c", "1/3", "2/3", 0]], "relaxed_in": "r²SCAN", "starting_structure": "a measured one from the Crystallography Open Database", "slab": {"atoms": 30, "thickness_A": 13.0, "surface_cell": {"a": 5.57, "b": 6.37, "gamma": 64.1}}}, "ground_state": {"method": "r²SCAN", "program": "dft", "energy_above_hull_meV_per_atom": 41, "magnetic_order": "none"}, "notes_on_the_results": {"notes": ["The cut breaks 18.8 Ir–B (2.23 Å), 18.8 La–Ir (3.19 Å), 15.7 Ir–Ir (2.78 to 3.10 Å), 6.3 La–B (3.21 Å) and 3.1 La–La (3.10 Å) bonds per nm², for the two new faces together.", "Another cut of this face gives 1.5 J/m²."]}, "run_times": {"this_property": ["The learned potential PET-OMat, first guess at the structure, which DFT may not use (6 atoms): 8 s on 4 vCPUs (Intel Xeon).", "The learned potential PET-OMat, screening and relaxations of candidate slabs, 3 runs (at most 112 atoms): from 31 s (1 face) to 3.3 min (11 faces) on 16 vCPUs, summing to 4.9 min.", "r²SCAN relaxation in a fixed cell, 6 runs (cell with vacuum): from 24 s (18 atoms, 84 k-points, 5 steps) to 2.1 min (60 atoms, 24 k-points, 6 steps) on 16 vCPUs (AMD EPYC), summing to 8.0 min.", "r²SCAN single point, 8 runs: from 16 s (12 atoms, 1,260 k-points) to 2.1 min (60 atoms, 60 k-points, cell with vacuum) on 16 vCPUs (AMD EPYC), summing to 8.5 min.", "r²SCAN single point, 3 runs: from 37 s (6 atoms, 2,500 k-points) to 71 s (12 atoms, 1,260 k-points) on 4 vCPUs (AMD EPYC), summing to 2.5 min.", "Together these used 5.9 vCPU-hours.", "These runs were for 6 cuts of its faces together."]}}